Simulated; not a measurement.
{"formula": "CaP3", "space_group": "C2/m", "property": "spin–orbit splittings at the band edges", "method": {"name": "r²SCAN with spin–orbit coupling", "program": "dft", "known_error": "In our tests on 11 semiconductors with no atom heavier than tellurium, r²SCAN's split-off energies were typically 5% under the measured ones (in Carrier and Wei, arXiv:cond-mat/0403409), while its gaps are usually too narrow, and its spin splittings have had only one test against measurement (Sakano et al., arXiv:1205.3005)."}, "notes": ["The bands, and so the gap, were made self-consistent with spin–orbit coupling, with no atom moved.", "The crystal has an inversion, which with time reversal keeps every level twofold, so no band's spins are split.", "Coordinates of k are in the reciprocal axes of the conventional cell."], "caution": "The crystal's structure or ground state is in some doubt; see the notes after the results.", "structure": {"cell": {"a": 11.164, "b": 7.314, "c": 8.319, "beta": 105.99}, "sites": [["Ca", "4i", 0.0433, 0, 0.2334], ["Ca", "4i", 0.2977, 0, 0.7219], ["P", "4i", 0.3223, 0, 0.3392], ["P", "4i", 0.422, 0, 0.1397], ["P", "8j", 0.1013, 0.2554, 0.5205], ["P", "8j", 0.1491, 0.2469, 0.9925]], "relaxed_in": "r²SCAN", "starting_structure": "a guess, made by putting other elements into another crystal's structure, and relaxing or resizing it with learned potentials"}, "values": {"r²SCAN_gap_without_the_coupling_eV": 0.3, "r²SCAN_gap_with_the_coupling_eV": 0.29, "valence_top_at": "Γ", "conduction_bottom_at": "zone-boundary point k = (1, 0, −0.5)", "valence_spin_splitting_meV": 0, "valence_spin_splitting_coefficient_α_eV_Å": 0, "conduction_spin_splitting_meV": 0, "conduction_spin_splitting_coefficient_α_eV_Å": 0}, "ground_state": {"method": "r²SCAN", "program": "dft", "energy_above_hull_meV_per_atom": 16, "magnetic_order": "none"}, "notes_on_the_results": {"notes": ["Without the coupling, neither edge is a threefold level that lies clear of the other bands, so no split-off energy is given.", "The remaining notes are on the crystal's structure and ground state.", "The crystal lies 16 meV per atom above another structure of this formula, one from the Materials Project in space group P-1.", "In r²SCAN, a gap as narrow as this crystal's is often half the real one, or less."]}, "run_times": {"this_property": ["r²SCAN+SOC single point with band energies (16 atoms, 48 k-points, with a search for the band edges over many further k-points): 17 s on 16 vCPUs (AMD EPYC)."]}}